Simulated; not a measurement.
{"formula": "CaCu3O4", "space_group": "Cmmm", "property": "band gap and magnetic moments under pressure", "method": {"name": "r²SCAN, from cells of slightly less and more volume with the shape and atoms relaxed, at 0 K", "program": "dft", "known_error": "In our tests of r²SCAN on nine mostly stiff crystals without moments, the gap's dE/d ln V was on average 1.0 eV from the measured one and its dE/dP 7 meV per GPa, though a soft crystal's error per GPa can be many times that, and those tests say nothing of a magnet's slopes."}, "notes": ["The remaining notes are on the crystal's structure and ground state.", "r²SCAN can choose the wrong magnetic order, or give one to a crystal that really has none."], "caution": "Some of these results are doubtful; see the notes after them.", "values": {"gap_slope_with_pressure_meV_per_GPa": 3.9, "gap_slope_with_log_volume_eV": -0.32, "least_direct_gap_slope_with_log_volume_eV": -0.15, "log_moment_slope_with_log_volume": 0.15, "hydrostatic_bulk_modulus_GPa": 81.2}, "structure": {"cell": {"a": 5.421, "b": 10.829, "c": 3.271}, "sites": [["Ca", "2a", 0, 0, 0], ["Cu", "2c", 0.5, 0, 0.5], ["Cu", "4j", 0, 0.2505, 0.5], ["O", "8q", 0.2468, 0.1237, 0.5]], "relaxed_in": "r²SCAN", "starting_structure": "a calculated one from the Alexandria database"}, "ground_state": {"method": "r²SCAN", "program": "dft", "energy_above_hull_meV_per_atom": 67, "band_gap_eV": 0.65, "magnetic_order": "antiferromagnetic"}, "notes_on_the_results": {"notes": ["With 2% less and more volume (steps of 0.02 in ln V), and the shape and atoms relaxed, in the same magnetic order, the pressure changes by +1.70 and −1.55 GPa, which is a bulk modulus of 81.2 GPa. Each 1% of volume changes a by 0.12%, b by 0.12% and c by 0.76%.", "The r²SCAN gap changes by +6 meV when squeezed and by −6 meV when stretched, so dE/d ln V is −0.32 eV and dE/dP is 3.9 meV per GPa.", "The least direct gap changes by +3 meV when squeezed and by −3 meV when stretched, so its dE/d ln V is −0.15 eV and its dE/dP is 1.8 meV per GPa.", "The integral of the spin density's size, which is 0.29 μB per atom, changes by −0.30% when squeezed and by +0.29% when stretched, so d ln m/d ln V is 0.15.", "A slope of under 1 eV in the volume is within the method's error, so even its sign is unsure.", "The remaining notes are on the crystal's structure and ground state.", "The crystal lies 67 meV per atom above another structure of this formula, one from the Materials Project in space group Pm-3n.", "Without a U, the gap in r²SCAN of a compound with moments on an open d shell can be several times too narrow."]}, "run_times": {"this_property": ["r²SCAN relaxation in a fixed cell, 6 runs (16 atoms, 240 k-points, spin-polarised): from 14 s (1 step) to 24 s (3 steps) on 16 vCPUs (AMD EPYC), summing to 1.9 min.", "r²SCAN single point with band energies, 3 runs (16 atoms, 240 k-points, bands at 54 k-points, spin-polarised): 17 to 22 s each on 16 vCPUs (AMD EPYC), summing to 56 s.", "Together these used 46 vCPU-minutes."]}}